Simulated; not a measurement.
{"material": "amorphous SiO₂/largely crystalline HfO₂ with an oxide layer of 75% Ac and 25% Eu", "family": "dipole layers between amorphous silica and largely crystalline hafnia", "design": {"dopant": "Eu", "codopant": "Ac", "share": 75}, "added_cations_1e14_per_cm2": {"Ac": 5.44, "Eu": 1.81}, "method": "Learned potentials made this structure. NEP89 quenched the two films, and PET-MAD relaxed them, and then, with every mass set to 25 u, melted the middle of the stack at 5000 K, held it at 3200 K for 4.5 ps, cooled it to 1400 K in 9 ps and then to 100 K, and relaxed it. r²SCAN in VASP at 420 eV (PAW, Γ point, dipole correction) then relaxed it for up to 12 steps, towards 0.12 eV/Å. Atoms tagged 0 stayed where the potentials put them, and those tagged 2 moved as one body. A threshold shift is the vacuum step of a blank, which is the same stack with a layer of HfO₂, less this stack's. The learned potential is poor for open 4f shells, so it melted Y in place of Eu, and only the DFT relaxation tells the two apart. There Eu is trivalent, with its 4f electrons held in the core, so their levels are left out of the gap. Our DFT code has no PAW file of Eu, Gd or Yb with 4f in the core, so VASP calculated these cells. The undoped ones are our DFT code's.", "check_against_measurements": "This method missed its check: for six elements, differences between mean shifts were 0.32 V off, where 0.25 was allowed and predicting no change gives 0.44. That supports a large change's direction, and not its size. The other quantities are unchecked. No measured shift was compared for Ac. No measured shift was compared for Eu.", "limits": "There is no silicon channel, gate metal or fixed charge, and the layer was put at the interface by hand. The potentials have no explicit long-range electrostatics. PET-MAD's energies favour large dipoles more than r²SCAN's do, so it probably exaggerates differences between layers. The slab's free faces can set its gap. The melt's height is fixed by an assumed volume for each oxide, which the added thickness mostly repeats.", "note": "This is one small glass. Its step scatters from glass to glass by 0.6 to 1.2 V, depending on the layer, so only the mean of many is a prediction. A state's shares are of its weight inside VASP's PAW spheres, and another division would give other shares.", "zero_of_the_shifts": "The blank only adds HfO₂ to HfO₂, which should shift nothing, yet its vacuum step lies 0.26 ± 0.05 V from that of the stack with no layer, for an unknown cause. So the zero of these shifts is unsure by about that much, and those from the blank were mostly more negative than the measured ones.", "threshold_shift_of_all_cells_V": {"mean": -0.591, "standard_error": 0.068, "cells": 127, "mean_from_the_stack_with_no_layer": -0.326}, "r2SCAN": {"vacuum_step_hafnia_less_silica_eV": -1.19, "slab_gap_eV": 4.021, "highest_filled_state_shares": {"O": 0.88, "Si": 0.0, "Hf": 0.05, "Eu": 0.05, "Ac": 0.01}, "lowest_empty_state_shares": {"O": 0.18, "Si": 0.0, "Hf": 0.82, "Eu": 0.01, "Ac": 0.0}, "threshold_shift_V": -0.734, "largest_force_left_eV_per_angstrom": 0.55, "dopants": {"Ac": {"effective_coordination_number": 5.46, "oxygen_bond_angstrom": 2.536, "share_of_its_oxygens_on_Si": 0.56, "share_of_its_oxygens_on_Hf": 0.48}, "Eu": {"effective_coordination_number": 5.61, "oxygen_bond_angstrom": 2.324, "share_of_its_oxygens_on_Si": 0.42, "share_of_its_oxygens_on_Hf": 0.67}}, "Si_O_Si_bridges": 40, "oxygens_on_one_Si": 16, "O_O_bonds": 0}, "structure_from_the_learned_potentials": {"cell_angstrom": [10.5, 10.5, 30.0], "elements": "O O O O O Si O Si O O O O Si O Si O Si O Si O O O O Si O Si Si Si O Si O O O Si O Si Si O Si Si O O Si O O Si O Si O O O O O O O Si Si O O O O Si O O O O O O Si O O Si O O O O Hf O Hf Hf Hf Hf O O O O O O O Hf O O O O O O Hf O Hf Hf O O O O O O Hf O O O O Hf O Hf O O O Hf O Hf O O O O Hf O O O O O Hf Hf Hf O O Hf Hf O O Hf O Hf Hf Hf Eu Ac O O O O O Ac O Ac O Ac Ac O O O Eu O Ac O", "tags": "11101000101010011001111111101001000111111101001000110011101000000100001011211122222121222121112122121111212211212121222222112212221211111211211211111111111111111111", "positions_angstrom": [[2.963, 1.97, 10.316], [2.502, 7.837, 10.186], [5.902, 5.494, 11.384], [7.817, 4.798, 8.188], [8.879, 3.819, 12.675], [1.522, 1.25, 6.437], [5.402, 3.393, 7.931], [4.64, 0.647, 6.568], [5.045, 0.495, 13.594], [2.52, 8.545, 5.617], [4.007, 4.565, 9.999], [1.077, 5.396, 6.918], [4.045, 0.919, 9.661], [9.558, 6.74, 8.149], [8.636, 4.002, 7.032], [9.439, 0.929, 9.312], [2.813, 7.791, 11.787], [3.071, 0.876, 6.323], [10.462, 2.067, 8.79], [6.202, 8.211, 11.461], [1.418, 7.908, 12.649], [7.529, 6.887, 9.755], [3.678, 9.012, 12.392], [9.219, 5.291, 12.077], [0.349, 1.172, 11.49], [0.763, 6.932, 13.831], [3.626, 10.275, 13.471], [1.106, 8.886, 6.334], [8.062, 6.409, 12.322], [4.436, 5.568, 5.936], [0.708, 10.421, 5.874], [0.618, 3.007, 9.89], [4.964, 9.688, 5.934], [10.241, 6.297, 6.73], [1.336, 2.779, 5.831], [9.026, 3.002, 14.145], [4.346, 5.039, 11.538], [7.877, 1.478, 11.182], [2.486, 10.406, 16.246], [9.318, 0.788, 10.959], [3.463, 6.323, 12.019], [9.374, 5.208, 10.435], [2.011, 4.146, 6.464], [9.085, 9.753, 11.367], [1.316, 8.785, 7.961], [4.153, 4.334, 8.416], [0.984, 0.504, 15.842], [5.995, 3.208, 6.406], [0.04, 7.7, 5.952], [4.352, 5.691, 7.557], [10.458, 5.821, 12.956], [7.711, 3.528, 14.938], [7.597, 3.036, 6.301], [9.241, 5.176, 6.062], [3.054, 10.174, 9.502], [1.53, 2.347, 11.063], [6.868, 6.786, 11.289], [9.753, 3.099, 7.773], [0.032, 7.972, 14.819], [5.626, 4.54, 5.542], [3.855, 8.33, 7.856], [4.02, 8.399, 6.226], [4.667, 7.1, 5.49], [5.421, 1.825, 5.802], [1.115, 1.322, 7.982], [5.271, 0.845, 10.681], [2.792, 3.655, 7.817], [5.012, 0.698, 8.152], [2.661, 8.774, 8.878], [3.067, 4.83, 5.422], [1.602, 3.386, 12.227], [8.626, 5.834, 9.117], [1.519, 2.741, 18.817], [4.406, 4.703, 16.62], [2.276, 1.94, 24.577], [5.77, 2.868, 21.181], [3.937, 6.314, 20.259], [9.761, 2.894, 20.441], [7.526, 8.337, 24.15], [2.274, 5.751, 23.055], [0.525, 8.338, 24.153], [0.526, 3.087, 24.152], [7.526, 6.864, 22.762], [9.395, 5.819, 20.944], [0.525, 9.589, 22.568], [5.672, 0.071, 20.922], [0.526, 1.616, 22.762], [5.776, 7.192, 24.576], [0.526, 4.339, 22.57], [0.372, 2.564, 16.968], [9.273, 9.631, 24.523], [0.566, 6.958, 18.854], [0.819, 9.64, 19.681], [10.162, 0.969, 18.121], [9.274, 1.94, 24.576], [5.719, 2.512, 17.2], [4.026, 8.337, 24.153], [7.524, 1.614, 22.762], [3.653, 3.084, 17.571], [5.774, 5.751, 23.054], [1.922, 6.044, 14.548], [4.464, 6.941, 18.506], [9.823, 4.034, 17.638], [2.035, 5.842, 20.917], [2.275, 7.19, 24.578], [9.274, 0.41, 20.988], [5.774, 0.501, 23.052], [9.275, 7.19, 24.578], [5.762, 5.87, 20.991], [7.469, 4.532, 19.411], [4.023, 4.337, 22.571], [7.644, 9.847, 20.377], [7.525, 9.588, 22.566], [0.695, 7.85, 20.584], [4.023, 9.587, 22.569], [2.44, 0.913, 20.92], [2.273, 9.632, 24.526], [2.274, 0.502, 23.053], [0.525, 6.865, 22.763], [9.275, 0.502, 23.051], [5.775, 1.941, 24.577], [5.774, 4.383, 24.528], [7.342, 9.83, 18.157], [7.36, 1.482, 19.52], [7.525, 3.086, 24.153], [4.025, 1.615, 22.763], [6.423, 8.186, 20.113], [4.025, 6.863, 22.766], [7.523, 4.338, 22.569], [2.272, 4.382, 24.529], [7.733, 3.091, 20.677], [9.275, 5.751, 23.053], [7.644, 6.537, 20.161], [9.033, 8.294, 20.238], [8.829, 1.424, 13.813], [6.095, 8.167, 17.968], [3.953, 2.838, 20.826], [9.274, 4.38, 24.526], [2.922, 8.19, 20.482], [5.903, 0.926, 18.318], [5.776, 9.632, 24.525], [3.831, 9.957, 20.299], [0.41, 1.201, 19.961], [4.025, 3.086, 24.154], [2.164, 3.879, 14.139], [3.415, 7.023, 16.308], [7.633, 6.833, 18.153], [10.465, 3.198, 14.882], [2.111, 3.398, 16.308], [4.231, 1.654, 19.239], [3.409, 1.106, 16.776], [6.244, 2.237, 12.778], [2.38, 0.738, 13.132], [0.197, 10.28, 13.614], [3.768, 4.311, 19.446], [6.945, 9.783, 10.0], [10.249, 8.986, 17.589], [4.708, 9.704, 18.476], [4.291, 3.911, 12.687], [2.137, 9.103, 17.162], [0.3, 4.666, 19.584], [5.647, 7.545, 16.17], [6.929, 4.633, 16.938], [3.183, 9.594, 14.943]]}, "structure_after_r2SCAN": {"cell_angstrom": [10.5, 10.5, 30.0], "elements": "O O O O O Si O Si O O O O Si O Si O Si O Si O O O O Si O Si Si Si O Si O O O Si O Si Si O Si Si O O Si O O Si O Si O O O O O O O Si Si O O O O Si O O O O O O Si O O Si O O O O Hf O Hf Hf Hf Hf O O O O O O O Hf O O O O O O Hf O Hf Hf O O O O O O Hf O O O O Hf O Hf O O O Hf O Hf O O O O Hf O O O O O Hf Hf Hf O O Hf Hf O O Hf O Hf Hf Hf Eu Ac O O O O O Ac O Ac O Ac Ac O O O Eu O Ac O", "tags": "11101000101010011001111111101001000111111101001000110011101000000100001011211122222121222121112122121111212211212121222222112212221211111211211211111111111111111111", "positions_angstrom": [[3.085, 2.001, 10.078], [2.606, 7.75, 10.139], [6.192, 5.023, 11.289], [7.817, 4.798, 8.188], [9.603, 3.384, 12.506], [1.522, 1.25, 6.437], [5.402, 3.393, 7.931], [4.64, 0.647, 6.568], [5.862, 0.031, 13.233], [2.52, 8.545, 5.617], [4.062, 4.525, 9.99], [1.077, 5.396, 6.918], [4.172, 0.868, 9.618], [9.558, 6.74, 8.149], [8.636, 4.002, 7.032], [9.535, 0.918, 9.399], [3.201, 7.667, 11.647], [3.071, 0.876, 6.323], [10.462, 2.067, 8.79], [6.489, 7.569, 12.225], [1.987, 7.66, 12.724], [7.646, 6.787, 10.03], [4.068, 8.988, 12.022], [9.657, 4.902, 11.926], [0.724, 1.033, 11.384], [1.228, 6.512, 13.706], [4.298, 10.104, 13.262], [1.106, 8.886, 6.334], [8.335, 5.668, 12.471], [4.436, 5.568, 5.936], [0.708, 10.421, 5.874], [0.669, 3.025, 9.855], [4.964, 9.688, 5.934], [10.241, 6.297, 6.73], [1.336, 2.779, 5.831], [9.666, 2.494, 13.935], [4.591, 4.852, 11.477], [8.133, 1.238, 11.393], [3.183, 9.792, 15.994], [9.602, 0.616, 11.024], [3.944, 6.267, 11.871], [9.494, 5.041, 10.29], [2.011, 4.146, 6.464], [9.51, 9.56, 11.417], [1.316, 8.785, 7.961], [4.153, 4.334, 8.416], [1.679, -0.066, 15.683], [5.995, 3.208, 6.406], [0.04, 7.7, 5.952], [4.352, 5.691, 7.557], [10.87, 5.711, 12.587], [8.318, 3.036, 14.672], [7.597, 3.036, 6.301], [9.241, 5.176, 6.062], [3.095, 10.148, 9.529], [1.708, 2.342, 10.888], [7.154, 6.306, 11.571], [9.753, 3.099, 7.773], [0.484, 7.513, 14.738], [5.626, 4.54, 5.542], [3.855, 8.33, 7.856], [4.02, 8.399, 6.226], [4.667, 7.1, 5.49], [5.421, 1.825, 5.802], [1.115, 1.322, 7.982], [5.345, 0.868, 10.69], [2.792, 3.655, 7.817], [5.012, 0.698, 8.152], [2.661, 8.774, 8.878], [3.067, 4.83, 5.422], [1.927, 3.301, 12.104], [8.626, 5.834, 9.117], [2.115, 1.94, 18.703], [5.111, 3.929, 16.244], [2.96, 1.173, 24.338], [6.441, 2.11, 20.983], [4.615, 5.573, 19.997], [10.403, 2.121, 20.292], [8.21, 7.57, 23.911], [2.958, 4.984, 22.816], [1.21, 7.572, 23.914], [1.21, 2.32, 23.914], [8.21, 6.097, 22.523], [10.084, 5.114, 20.753], [1.209, 8.822, 22.329], [6.357, -0.677, 20.713], [1.21, 0.849, 22.524], [6.461, 6.426, 24.338], [1.21, 3.572, 22.331], [1.018, 1.846, 16.834], [9.958, 8.864, 24.285], [1.244, 6.246, 18.64], [1.498, 8.906, 19.449], [10.776, 0.241, 17.931], [9.959, 1.173, 24.337], [6.456, 1.815, 17.013], [4.71, 7.57, 23.915], [8.209, 0.848, 22.523], [4.398, 2.414, 17.339], [6.459, 4.984, 22.816], [2.292, 5.497, 14.387], [5.151, 6.161, 18.23], [10.406, 3.286, 17.467], [2.748, 5.089, 20.705], [2.959, 6.424, 24.34], [9.931, -0.352, 20.776], [6.459, -0.265, 22.813], [9.96, 6.424, 24.339], [6.417, 5.142, 20.765], [8.181, 3.809, 19.305], [4.708, 3.57, 22.332], [8.321, 9.104, 20.131], [8.209, 8.821, 22.328], [1.36, 7.136, 20.343], [4.708, 8.82, 22.33], [3.141, 0.141, 20.703], [2.957, 8.865, 24.288], [2.959, -0.265, 22.814], [1.21, 6.098, 22.524], [9.96, -0.264, 22.812], [6.459, 1.174, 24.338], [6.459, 3.616, 24.29], [8.023, 9.078, 17.941], [8.012, 0.726, 19.3], [8.209, 2.32, 23.914], [4.71, 0.848, 22.525], [7.087, 7.453, 19.916], [4.709, 6.097, 22.527], [8.207, 3.571, 22.33], [2.956, 3.615, 24.291], [8.405, 2.297, 20.493], [9.96, 4.985, 22.815], [8.324, 5.816, 19.995], [9.7, 7.56, 20.04], [9.502, 0.924, 13.62], [6.769, 7.431, 17.78], [4.636, 2.069, 20.594], [9.959, 3.614, 24.287], [3.635, 7.442, 20.229], [6.591, 0.19, 18.061], [6.46, 8.866, 24.287], [4.531, 9.207, 20.063], [1.061, 0.433, 19.746], [4.71, 2.32, 23.915], [2.727, 3.179, 14.036], [4.165, 6.299, 15.945], [8.315, 6.111, 18.003], [11.065, 2.592, 14.764], [2.719, 2.78, 16.302], [4.95, 0.924, 19.012], [4.136, 0.463, 16.56], [6.615, 2.311, 12.773], [3.199, 0.796, 13.221], [0.846, 9.911, 13.401], [4.44, 3.554, 19.202], [6.919, 9.528, 11.05], [10.908, 8.248, 17.294], [5.4, 8.97, 18.263], [4.554, 3.773, 12.669], [2.886, 8.409, 16.792], [0.996, 3.917, 19.408], [6.403, 6.892, 15.958], [7.734, 3.961, 16.839], [3.856, 9.204, 14.582]]}, "run_times": ["melt and quench of 2 cells with the learned potential PET-MAD, 64 runs (164 atoms): 3,180 to 7,196 s each on 4 vCPUs (AMD EPYC).", "r²SCAN relaxation in VASP, 128 runs (164 atoms): 1,221 to 12,076 s each on 16 vCPUs (AMD EPYC, Intel Xeon).", "HSE06 single point in VASP, 4 runs (164 atoms): 1,514 to 2,201 s each on 16 vCPUs (AMD EPYC)."]}